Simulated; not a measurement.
{"formula": "PaRuB4", "space_group": "Cmmm", "property": "plasma frequency and Fermi velocity", "method": {"name": "r²SCAN", "program": "The DFT code and BoltzTraP2 26.3.1", "known_error": "In our tests on 28 metals, its plasma frequencies missed the measured ones by 13% in the median and were mostly too high, most of all in the magnets Fe and FeSn, at 1.7 and 2.6 times the measured."}, "notes": ["BoltzTraP2 interpolated the bands from 1900 irreducible k-points. The sums over the Fermi surface are at 300 K, without spin–orbit coupling. The plasma frequency is Drude's, unscreened. All electrons are taken to have one mean free path λ, which isn't calculated. Correlations that make electrons heavier are left out.", "In reality an actinide's 5f bands are much changed by spin–orbit coupling and by correlation, which are left out, so these figures are only a rough guide wherever those bands reach the Fermi level.", "The remaining notes are on the crystal's structure and ground state.", "Few compounds of Pa have been made, so a missing competing phase is likelier than usual.", "DFT can miss strong correlation in the 5f bands of protactinium, so the real states at the Fermi level may be quite different."], "structure": {"cell": {"a": 7.339, "b": 9.412, "c": 3.597}, "sites": [["Pa", "4i", 0, 0.1999, 0], ["Ru", "4g", 0.311, 0, 0], ["B", "4h", 0.1222, 0, 0.5], ["B", "4j", 0, 0.4089, 0.5], ["B", "8q", 0.2229, 0.3417, 0.5]], "relaxed_in": "r²SCAN", "starting_structure": "a calculated one from the Alexandria database"}, "values": {"plasma_frequency_eV": 3.01, "rms_fermi_velocity_1e5_m_per_s": 2.93, "resistivity_times_mean_free_path_1e-16_ohm_m2": 17.3, "lowest_plasma_frequency_eV": 1.89, "highest_plasma_frequency_eV": 3.97, "resistivity_times_mean_free_path_along_best_axis_1e-16_ohm_m2": 10.4, "resistivity_times_mean_free_path_along_worst_axis_1e-16_ohm_m2": 39.7}, "ground_state": {"method": "r²SCAN", "program": "dft", "energy_above_hull_meV_per_atom": 0, "magnetic_order": "none"}, "notes_on_the_results": {"notes": ["The plasma frequency is 3.97 eV along a, 2.82 along b and 1.89 along c, with a root mean square of 3.01. On their own k-mesh, these sums have 0.42 states per eV and atom at the Fermi level.", "The resistivity times λ is 10.4 × 10⁻¹⁶ Ω m² along a, 19.3 along b and 39.7 along c, with a harmonic mean of 17.3."]}, "run_times": {"this_property": ["r²SCAN single point with band energies, 7 runs (12 atoms, 384 k-points): from 7 s (bands at 112 k-points) to 27 s (bands at 1,900 k-points) on 16 vCPUs (Intel Xeon), summing to 2.0 min.", "BoltzTraP2, band interpolation and Boltzmann transport, 4 runs (12 atoms, 5 bands): from 4 s (275 irreducible k-points) to 20 s (1,900 irreducible k-points) on 4 vCPUs (Intel Xeon), summing to 34 s.", "Together these used 35 vCPU-minutes."]}}